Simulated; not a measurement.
{"formula": "Hf5Fe4Rh", "space_group": "P4/mmm", "property": "relaxed structure and formation energy", "method": {"name": "r²SCAN", "program": "our DFT code", "known_error": "On magnetic metals in our tests, it missed measured formation enthalpies by 0.08 eV per atom and volumes by 2% on average. Its competing phases and elements may have used any of our builds. Put on one zero, their energies agreed within 0.13 meV per atom in nine of ten, but about one magnetic run in fifty ended in another state."}, "notes": ["A learned potential took the relaxation's first steps, and DFT finished it. No distortion of lower symmetry was looked for, except any that an order of spins or orbitals brings, so the crystal may be unstable against one.", "The values with spin–orbit coupling rest on a further run, with no atom moved and the spins started along c. All the others leave it out. In our tests on six compounds, our DFT code and VASP differed by 0.01 eV per atom on average in the coupling's effect on the formation energy.", "The hull is built from a list of measured and predicted phases of these elements, in the same method. Most of those were relaxed by a learned potential and then loosely by DFT, which in a few left the potential's cell as it was.", "In our tests the cohesive energies of 22 transition metals missed by 0.4 eV per atom on average, and a compound carries its elements' errors in proportion.", "The states at the Fermi level are averaged over about 0.1 eV.", "A label such as Hf1 counts that element's sites, in the structure's order.", "The formation energy is relative to hcp Hf, ferromagnetic bcc Fe and fcc Rh.", "Our list of phases has no other structure of this formula, so none was compared.", "r²SCAN puts the magnetic metals Cr, Fe and Co too low in energy beside many of their compounds, so one that has been made can seem unstable, most of all where that element is among its competing phases. In our tests, the formation energies of CoSb, Co₂P, Zr₂Co, HfCo₂, FeGe, FeSi and Cr₃Si lay about 0.1 to 0.2 eV per atom above measured ones, but those of Pt's alloys with Cr or Fe (CrPt₃, FePt, FePt₃ and Fe₃Pt) lay about as far below.", "r²SCAN can give a metal moments that are too large, or that the real one lacks, and can choose the wrong order."], "values": {"formation_energy_eV_per_atom": -0.3, "energy_above_hull_meV_per_atom": 45, "cohesive_energy_eV_per_atom": 5.89, "band_gap_eV": 0.0, "states_at_fermi_level_per_eV_per_atom": 0.38, "unenhanced_sommerfeld_coefficient_mJ_per_K2_per_mol_of_atoms": 0.9, "density_g_per_cm3": 12.77, "volume_Å3_per_atom": 15.85, "magnetic_order": "antiferromagnetic", "kind_of_order_is_decided_in_this_method": true, "net_moment_μB_per_formula_unit": 0.0, "formation_energy_with_spin_orbit_eV_per_atom": -0.312, "band_gap_with_spin_orbit_eV": 0.0, "states_at_fermi_level_with_spin_orbit_per_eV_per_atom": 0.38, "dimensions_of_bonding": 3, "is_polar": false, "nearest_neighbours_Å": {"Hf–Fe": 2.69, "Hf–Rh": 2.8}, "neighbours": {"Hf1": "8 Fe at 2.74 Å and 6 Hf (2 at 3.09 and 4 at 3.18 Å)", "Hf2": "8 Fe (4 at 2.72 and 4 at 2.76 Å) and 6 Hf (1 at 3.08, 1 at 3.09 and 4 at 3.18 Å)", "Hf3": "4 Fe at 2.69 Å, 4 Rh at 2.80 Å and 6 Hf (1 at 3.08, 4 at 3.18 and 1 at 3.35 Å)", "Fe1": "8 Hf (4 at 2.72 and 4 at 2.74 Å) and 6 Fe (1 at 3.12, 1 at 3.13 and 4 at 3.18 Å)", "Fe2": "8 Hf (4 at 2.69 and 4 at 2.76 Å), 5 Fe (1 at 3.13 and 4 at 3.18 Å) and 1 Rh at 3.15 Å", "Rh": "8 Hf at 2.80 Å, 2 Fe at 3.15 Å and 4 Rh at 3.18 Å"}, "lowest_mixture_of_other_formulas": [{"formula": "HfFe2", "space_group": "Fd-3m", "share_of_atoms": 0.6, "formation_energy_eV_per_atom": -0.256, "structure_is_from": "the Materials Project"}, {"formula": "Hf2Rh", "space_group": "Fd-3m", "share_of_atoms": 0.3, "formation_energy_eV_per_atom": -0.639, "structure_is_from": "the Materials Project"}, {"formula": "Hf", "share_of_atoms": 0.1}], "energy_above_that_mixture_meV_per_atom": 45}, "structure": {"cell": {"a": 3.18, "c": 15.674}, "sites": [["Hf", "1a", 0, 0, 0], ["Hf", "2g", 0, 0, 0.1969], ["Hf", "2g", 0, 0, 0.3932], ["Fe", "2h", 0.5, 0.5, 0.0995], ["Fe", "2h", 0.5, 0.5, 0.2993], ["Rh", "1d", 0.5, 0.5, 0.5]], "relaxed_in": "r²SCAN", "before_relaxation": {"source": "a calculated one from the Alexandria database", "space_group": "P4/mmm", "cell": {"a": 3.164, "c": 15.851}, "sites": [["Hf", "1a", 0, 0, 0], ["Hf", "2g", 0, 0, 0.1968], ["Hf", "2g", 0, 0, 0.3929], ["Fe", "2h", 0.5, 0.5, 0.0989], ["Fe", "2h", 0.5, 0.5, 0.2981], ["Rh", "1d", 0.5, 0.5, 0.5]]}}, "run_times": {"relaxation_and_ground_state": ["The learned potential PET-OMat, first guess at the structure, which DFT may not use (10 atoms): 6 s on 4 vCPUs (AMD EPYC).", "Our DFT code, r²SCAN single point, 14 runs (10 atoms): from 14 s (50 k-points, spin-polarised) to 9.9 min (324 k-points, spin-polarised, light settings) on 4 vCPUs, summing to 20 min.", "Our DFT code, r²SCAN single point, 27 runs (spin-polarised): from 14 s (20 atoms, 162 k-points, light settings) to 1.7 min (20 atoms, 288 k-points) on 16 vCPUs, summing to 22 min.", "Our DFT code, r²SCAN relaxation, 17 runs (spin-polarised): from 30 s (10 atoms, 288 k-points, 5 steps) to 2.7 min (20 atoms, 144 k-points, 5 steps) on 16 vCPUs (Intel Xeon), summing to 22 min.", "Our DFT code, r²SCAN single point, 3 runs (20 atoms, spin-polarised, light settings): from 52 s to 80 s (both of those: 196 k-points) on 16 vCPUs (Intel Xeon), summing to 3.5 min.", "Our DFT code, r²SCAN single point (10 atoms, 288 k-points, spin-polarised, light settings): 98 s on 4 vCPUs (Intel Xeon).", "Our DFT code, r²SCAN single point with band energies (20 atoms, 288 k-points, bands at 120 k-points, spin-polarised): 4.3 min on 16 vCPUs (Intel Xeon).", "Our DFT code, r²SCAN single point with density of states (20 atoms, 81 k-points, 648-point k-mesh for the density of states, spin-polarised): 48 s on 16 vCPUs (Intel Xeon).", "Our DFT code, r²SCAN+SOC single point with density of states (20 atoms, 81 k-points, 648-point k-mesh for the density of states): 3.4 min on 16 vCPUs (AMD EPYC).", "Together these used 16 vCPU-hours."]}}